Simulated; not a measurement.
{"material": "amorphous SiO₂/largely crystalline HfO₂ with an oxide layer of Sn, at 3.6×10¹⁴ cations/cm²", "family": "thinner and thicker dipole layers between amorphous silica and largely crystalline hafnia", "design": {"dopant": "Sn", "codopant": null, "share": 50, "cations": 4}, "added_cations_1e14_per_cm2": {"Sn": 3.63}, "method": "Learned potentials made this structure. NEP89 quenched the two films, and PET-MAD relaxed them, and then, with every mass set to 25 u, melted the middle of the stack at 5000 K, held it at 3200 K for 4.5 ps, cooled it to 1400 K in 9 ps and then to 100 K, and relaxed it. r²SCAN at 500 eV (PAW, Γ point, dipole correction) then relaxed it for up to 12 steps, towards 0.12 eV/Å. Atoms tagged 0 stayed where the potentials put them, and those tagged 2 moved as one body. The undoped stacks' and crystalline oxides' values were calculated beforehand in the DFT code, with the same PAW files. A threshold shift is the vacuum step of a blank, which is the same stack with a layer of HfO₂, less this stack's. The blank's layer has as many cations as this one. What HSE06 adds to the blank is taken from a blank with eight. No cell was tested for whether bonds still join the silica to the hafnia.", "check_against_measurements": "At this dose the method failed its check. With La, Al and Y, mean shifts from the blank were 0.165 V off, where predicting no shift gives 0.166, though the three came out in the measured order. From the stack with no layer, which wasn't the check's zero, they were 0.05 V off. The measured values were interpolated or scaled from other doses, and the other elements and quantities are unchecked at this one. No measured shift was compared for Sn.", "limits": "There is no silicon channel, gate metal or fixed charge, and the layer was put at the interface by hand. The potentials have no explicit long-range electrostatics. PET-MAD's energies favour large dipoles more than r²SCAN's do, so it probably exaggerates differences between layers. The slab's free faces can set its gap. The melt's height is fixed by an assumed volume for each oxide, which the added thickness mostly repeats.", "note": "This is one small glass. Its step scatters from glass to glass by 0.6 to 1.2 V, depending on the layer, so only the mean of many is a prediction. A state's shares are as the DFT code divides it among the atoms, and another division would give other shares.", "zero_of_the_shifts": "The blank only adds HfO₂ to HfO₂, which should shift nothing, yet its vacuum step lies 0.21 ± 0.05 V from that of the stack with no layer, for an unknown cause. So the zero of these shifts is unsure by about that much, and those from the blank were mostly more negative than the measured ones. This layer's mean shift is negative from the blank and positive from the stack with no layer, so the calculation doesn't show which way it moves a threshold.", "threshold_shift_of_all_cells_V": {"mean": -0.082, "standard_error": 0.066, "cells": 118, "mean_from_the_stack_with_no_layer": 0.111}, "r2SCAN": {"vacuum_step_hafnia_less_silica_eV": -2.527, "slab_gap_eV": 2.82, "highest_filled_state_shares": {"Si": 0.02, "O": 0.56, "Hf": 0.03, "Sn": 0.4}, "lowest_empty_state_shares": {"Si": 0.0, "O": 0.55, "Hf": 0.19, "Sn": 0.26}, "threshold_shift_V": 0.592, "largest_force_left_eV_per_angstrom": 0.114, "dopants": {"Sn": {"effective_coordination_number": 4.77, "oxygen_bond_angstrom": 2.095, "share_of_its_oxygens_on_Si": 0.45, "share_of_its_oxygens_on_Hf": 0.6}}, "Si_O_Si_bridges": 44, "oxygens_on_one_Si": 8, "O_O_bonds": 1}, "structure_from_the_learned_potentials": {"cell_angstrom": [10.5, 10.5, 28.0], "elements": "Si O O O O Si Si O O O Si O Si O O Si Si O Si Si O O O O O O O Si O O Si O O O O O O O Si O Si Si O O Si O Si O O O O Si O O O O Si O O O Si O O Si O O Si O O Si Si Si O Hf Hf O O O O O O O O Hf O Hf O O O O O Hf O Hf O Hf O O O O O Hf Hf O O Hf Hf O O O O O Hf Hf O O O O Hf Hf O O O O Hf Hf O O O O Hf Hf O O Hf Hf O Hf Hf O O O Hf O O O O O O O Sn Sn O Sn O Sn", "tags": "000001011011011100101010101100101100001101100101011011011110000110100100221222121111112221212121122121112212111222111122122112111222222112212211111111111111", "positions_angstrom": [[2.89, 8.423, 5.843], [7.888, 6.806, 6.192], [8.286, 2.009, 7.17], [9.665, 8.575, 5.695], [4.387, 8.602, 5.268], [7.58, 0.247, 13.946], [6.776, 9.222, 8.725], [4.098, 3.312, 9.845], [0.093, 5.196, 12.523], [8.072, 8.752, 7.861], [0.891, 8.372, 10.874], [10.412, 7.35, 10.052], [1.938, 3.24, 6.91], [7.258, 10.422, 9.739], [10.13, 2.254, 14.258], [9.616, 5.955, 9.786], [1.843, 8.073, 8.384], [3.144, 2.26, 6.431], [9.198, 6.204, 12.478], [1.388, 6.0, 6.385], [6.079, 2.001, 10.591], [4.971, 0.527, 5.678], [1.695, 8.053, 12.319], [1.742, 9.541, 5.486], [0.177, 4.759, 9.992], [8.966, 5.626, 8.38], [8.563, 5.897, 11.014], [10.37, 1.01, 13.23], [0.643, 9.047, 7.843], [0.4, 2.81, 6.606], [0.45, 0.886, 10.189], [2.182, 4.626, 6.147], [4.262, 7.538, 11.674], [9.166, 10.375, 13.61], [7.006, 9.18, 5.433], [5.868, 2.868, 6.122], [1.496, 6.551, 7.917], [10.315, 5.756, 6.088], [2.927, 6.896, 12.268], [6.14, 8.089, 9.728], [8.16, 8.385, 6.267], [6.49, 0.53, 11.08], [7.209, 0.875, 12.489], [10.125, 0.452, 6.216], [8.85, 5.644, 6.756], [2.027, 1.31, 9.966], [0.329, 9.528, 6.305], [2.211, 8.351, 9.898], [4.987, 1.571, 8.182], [10.376, 1.517, 11.635], [2.29, 5.906, 11.153], [9.874, 1.693, 7.187], [0.265, 9.833, 10.627], [5.347, 9.921, 11.401], [2.157, 7.042, 5.408], [8.191, 5.886, 13.679], [5.624, 8.301, 11.272], [1.921, 3.421, 11.282], [6.671, 9.512, 14.355], [5.635, 9.435, 7.598], [4.702, 1.822, 6.589], [6.578, 3.609, 8.484], [3.113, 8.473, 7.46], [1.124, 4.81, 11.285], [3.164, 6.032, 13.612], [1.97, 3.516, 8.495], [2.542, 2.862, 9.874], [10.328, 1.296, 8.672], [8.047, 4.34, 6.292], [5.474, 2.674, 9.277], [7.188, 3.207, 7.014], [5.518, 9.542, 5.985], [3.538, 2.189, 20.904], [0.037, 0.718, 22.297], [1.708, 7.562, 17.254], [7.033, 2.188, 20.909], [5.282, 4.676, 22.674], [5.288, 7.117, 22.725], [5.25, 8.836, 19.082], [5.289, 9.925, 22.67], [4.928, 2.904, 15.039], [1.958, 3.64, 15.328], [8.806, 8.793, 19.055], [3.525, 10.202, 18.511], [3.543, 8.733, 17.124], [0.111, 4.801, 18.597], [0.034, 4.716, 20.717], [0.032, 7.44, 20.912], [0.042, 9.967, 20.713], [0.214, 1.05, 16.84], [1.79, 9.922, 22.668], [5.22, 7.541, 17.187], [3.534, 4.717, 20.719], [3.562, 4.991, 18.63], [0.035, 2.191, 20.911], [6.987, 4.604, 18.588], [1.815, 0.879, 18.775], [3.535, 7.437, 20.915], [8.783, 4.676, 22.673], [10.336, 3.511, 17.014], [7.039, 7.435, 20.906], [1.799, 2.323, 17.173], [8.845, 7.715, 17.201], [1.864, 6.071, 18.789], [1.789, 1.864, 22.721], [3.538, 0.718, 22.296], [8.875, 1.993, 16.607], [8.781, 7.12, 22.732], [0.081, 8.918, 17.13], [8.592, 0.76, 18.183], [7.74, 6.112, 17.601], [3.541, 9.962, 20.714], [7.036, 5.97, 22.301], [8.784, 3.306, 21.2], [3.396, 6.199, 16.733], [6.775, 7.765, 12.24], [1.048, 10.443, 13.642], [3.63, 3.68, 17.132], [7.034, 0.72, 22.3], [8.785, 8.556, 21.197], [5.494, 0.76, 18.269], [1.783, 4.672, 22.673], [8.789, 9.929, 22.665], [6.957, 8.718, 17.129], [3.592, 4.87, 15.187], [1.784, 8.553, 21.197], [1.786, 8.86, 19.013], [3.441, 1.122, 16.899], [1.376, 7.65, 15.267], [5.283, 1.869, 22.727], [5.284, 3.308, 21.199], [5.288, 8.554, 21.198], [1.779, 7.114, 22.727], [7.036, 9.966, 20.716], [0.03, 5.968, 22.303], [7.012, 9.998, 18.652], [1.739, 3.52, 18.925], [1.786, 3.306, 21.197], [3.532, 5.968, 22.304], [8.91, 8.051, 15.209], [8.783, 1.868, 22.726], [7.036, 4.713, 20.718], [0.102, 10.276, 18.543], [8.82, 3.871, 19.134], [10.382, 6.37, 17.386], [5.491, 4.268, 15.094], [5.237, 3.504, 19.07], [7.105, 3.067, 17.186], [7.669, 1.25, 15.23], [5.723, 6.939, 15.379], [0.159, 8.683, 14.147], [7.14, 7.574, 14.166], [5.294, 6.033, 18.541], [0.025, 4.313, 14.823], [9.744, 7.745, 12.601], [5.172, 2.316, 17.025]]}, "structure_after_r2SCAN": {"cell_angstrom": [10.5, 10.5, 28.0], "elements": "Si O O O O Si Si O O O Si O Si O O Si Si O Si Si O O O O O O O Si O O Si O O O O O O O Si O Si Si O O Si O Si O O O O Si O O O O Si O O O Si O O Si O O Si O O Si Si Si O Hf Hf O O O O O O O O Hf O Hf O O O O O Hf O Hf O Hf O O O O O Hf Hf O O Hf Hf O O O O O Hf Hf O O O O Hf Hf O O O O Hf Hf O O O O Hf Hf O O Hf Hf O Hf Hf O O O Hf O O O O O O O Sn Sn O Sn O Sn", "tags": "000001011011011100101010101100101100001101100101011011011110000110100100221222121111112221212121122121112212111222111122122112111222222112212211111111111111", "positions_angstrom": [[2.89, 8.423, 5.843], [7.888, 6.806, 6.192], [8.286, 2.009, 7.17], [9.665, 8.575, 5.695], [4.387, 8.602, 5.268], [7.754, 0.44, 13.862], [6.776, 9.222, 8.725], [4.12, 3.357, 9.813], [0.265, 5.383, 12.419], [8.072, 8.752, 7.861], [0.81, 8.419, 10.891], [10.417, 7.411, 9.935], [1.938, 3.24, 6.91], [7.277, 10.451, 9.7], [10.273, 2.487, 14.219], [9.663, 5.996, 9.733], [1.843, 8.073, 8.384], [3.144, 2.26, 6.431], [9.384, 6.368, 12.371], [1.388, 6.0, 6.385], [6.077, 2.036, 10.579], [4.971, 0.527, 5.678], [1.824, 8.178, 12.29], [1.742, 9.541, 5.486], [0.254, 4.827, 9.931], [8.966, 5.626, 8.38], [8.65, 5.95, 10.996], [10.517, 1.231, 13.158], [0.643, 9.047, 7.843], [0.4, 2.81, 6.606], [0.479, 0.943, 10.166], [2.182, 4.626, 6.147], [4.383, 7.62, 11.65], [9.349, 10.597, 13.562], [7.006, 9.18, 5.433], [5.868, 2.868, 6.122], [1.496, 6.551, 7.917], [10.315, 5.756, 6.088], [3.025, 7.007, 12.172], [6.173, 8.101, 9.727], [8.16, 8.385, 6.267], [6.568, 0.592, 11.045], [7.362, 0.997, 12.394], [10.125, 0.452, 6.216], [8.85, 5.644, 6.756], [2.066, 1.341, 9.971], [0.329, 9.528, 6.305], [2.153, 8.407, 9.903], [4.987, 1.571, 8.182], [10.446, 1.692, 11.574], [2.405, 6.025, 11.039], [9.874, 1.693, 7.187], [0.252, 9.92, 10.664], [5.452, 9.983, 11.438], [2.157, 7.042, 5.408], [8.493, 6.131, 13.664], [5.734, 8.376, 11.267], [2.001, 3.518, 11.258], [6.877, 9.687, 14.28], [5.635, 9.435, 7.598], [4.702, 1.822, 6.589], [6.578, 3.609, 8.484], [3.113, 8.473, 7.46], [1.251, 4.923, 11.172], [3.276, 6.128, 13.498], [1.97, 3.516, 8.495], [2.579, 2.885, 9.858], [10.328, 1.296, 8.672], [8.047, 4.34, 6.292], [5.476, 2.688, 9.258], [7.188, 3.207, 7.014], [5.518, 9.542, 5.985], [3.902, 2.566, 20.678], [0.401, 1.096, 22.071], [2.067, 7.869, 17.064], [7.397, 2.566, 20.683], [5.646, 5.053, 22.448], [5.652, 7.494, 22.499], [5.602, 9.192, 18.862], [5.653, 10.303, 22.444], [5.298, 3.212, 14.823], [2.334, 3.834, 15.157], [9.174, 9.131, 18.835], [3.888, 10.539, 18.286], [3.883, 9.058, 16.91], [0.478, 5.116, 18.386], [0.398, 5.094, 20.491], [0.396, 7.817, 20.686], [0.407, 10.345, 20.487], [0.594, 1.367, 16.614], [2.154, 10.3, 22.442], [5.542, 7.865, 17.008], [3.899, 5.094, 20.492], [3.922, 5.322, 18.408], [0.399, 2.568, 20.685], [7.364, 4.933, 18.354], [2.18, 1.203, 18.561], [3.9, 7.815, 20.688], [9.147, 5.053, 22.447], [10.685, 3.824, 16.814], [7.404, 7.813, 20.68], [2.174, 2.622, 16.958], [9.21, 8.027, 17.0], [2.222, 6.406, 18.603], [2.154, 2.242, 22.494], [3.902, 1.096, 22.069], [9.243, 2.279, 16.289], [9.146, 7.498, 22.506], [0.441, 9.245, 16.889], [8.964, 1.064, 17.909], [8.11, 6.418, 17.357], [3.906, 10.34, 20.488], [7.4, 6.347, 22.075], [9.148, 3.683, 20.973], [3.728, 6.489, 16.558], [6.941, 7.867, 12.182], [1.238, 10.703, 13.534], [4.047, 3.987, 16.926], [7.398, 1.098, 22.074], [9.149, 8.933, 20.971], [5.877, 1.095, 18.056], [2.147, 5.05, 22.447], [9.154, 10.306, 22.439], [7.307, 8.994, 16.936], [4.002, 5.103, 15.029], [2.149, 8.931, 20.971], [2.137, 9.2, 18.794], [3.836, 1.446, 16.701], [1.686, 7.868, 15.089], [5.647, 2.246, 22.501], [5.649, 3.686, 20.973], [5.652, 8.931, 20.972], [2.143, 7.492, 22.5], [7.4, 10.343, 20.49], [0.395, 6.346, 22.076], [7.391, 10.328, 18.414], [2.125, 3.865, 18.699], [2.15, 3.684, 20.971], [3.897, 6.345, 22.078], [9.232, 8.306, 15.007], [9.148, 2.246, 22.5], [7.401, 5.091, 20.492], [0.459, 10.61, 18.3], [9.184, 4.214, 18.928], [10.736, 6.697, 17.216], [5.906, 4.56, 14.836], [5.619, 3.838, 18.846], [7.498, 3.407, 16.954], [7.822, 1.458, 15.135], [5.96, 7.132, 15.23], [0.474, 8.885, 13.959], [7.398, 7.783, 14.074], [5.657, 6.374, 18.354], [0.461, 4.627, 14.7], [9.983, 7.938, 12.344], [5.586, 2.629, 16.801]]}, "run_times": ["melt and quench of 2 cells with the learned potential PET-MAD, 64 runs (156 atoms): 2,024 to 5,084 s each on 4 vCPUs (AMD EPYC, Intel Xeon).", "r²SCAN relaxation, 128 runs (156 atoms): 91 to 918 s each on 16 vCPUs (AMD EPYC, Intel Xeon).", "HSE06 single point, 4 runs (156 atoms): 401 to 711 s each on 16 vCPUs (AMD EPYC, Intel Xeon)."]}